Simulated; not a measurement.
{"formula": "Sr2ZnAsP", "space_group": "Cmc2_1", "property": "electronic permittivity and Born charges", "method": {"name": "HSE06 perturbation theory, with the ions held, on the structure from r²SCAN+rVV10", "program": "dft", "known_error": "In our tests of HSE06 on 19 crystals without moments, the electronic permittivity was typically 2% from the measured one, and at worst 35% too low."}, "notes": ["The indices and the reflectance, at normal incidence, hold well below the gap and above the vibrations, and the polarisability is by Clausius and Mossotti's relation. A single permittivity is a mean over directions, and the single index and the reflectance follow from the mean electronic permittivity. The principal indices are listed lowest first, and the birefringence is their spread.", "Tensors have x along a and y in the plane of a and b, and a Born tensor is that of the atom at its site's listed position, with a row for each direction of the field. An element's sites are numbered in the structure's order.", "The structure's stability wasn't tested in HSE06."], "caution": "Some of these results are doubtful; see the notes after them.", "structure": {"cell": {"a": 4.242, "b": 16.143, "c": 7.559}, "sites": [["Sr", "4a", 0, 0.0352, 0], ["Sr", "4a", 0, 0.2102, 0.3392], ["Zn", "4a", 0, 0.4053, 0.1476], ["As", "4a", 0, 0.4357, 0.7963], ["P", "4a", 0, 0.1642, 0.723]], "relaxed_in": "r²SCAN+rVV10", "starting_structure": "a calculated one from the Open Quantum Materials Database"}, "values": {"electronic_permittivity": 8.31, "refractive_index": 2.88, "principal_refractive_indices": [2.835, 2.893, 2.922], "birefringence": 0.087, "reflectance_below_the_gap": 0.235, "electronic_polarisability_Å3_per_formula_unit": 21.9, "electronic_permittivity_tensor": [[8.37, 0, 0], [0, 8.03, 0], [0, 0, 8.54]], "born_charges_e": [{"site": "Sr1", "mean": 1.99, "tensor": [[2.16, 0, 0], [0, 1.31, -0.07], [0, -0.1, 2.51]]}, {"site": "Sr2", "mean": 2.42, "tensor": [[2.19, 0, 0], [0, 3.23, -0.63], [0, -0.59, 1.82]]}, {"site": "Zn", "mean": 1.82, "tensor": [[2.12, 0, 0], [0, 1.45, -0.07], [0, 0.33, 1.89]]}, {"site": "As", "mean": -3.05, "tensor": [[-2.92, 0, 0], [0, -2.84, 0.53], [0, 0.15, -3.41]]}, {"site": "P", "mean": -3.18, "tensor": [[-3.56, 0, 0], [0, -3.16, -0.26], [0, -0.03, -2.82]]}]}, "ground_state": {"method": "r²SCAN+rVV10", "program": "dft", "energy_above_hull_meV_per_atom": 0, "magnetic_order": "none"}, "notes_on_the_results": {"notes": ["Those differ slightly, which adds to the error of any difference between the runs, and can by itself fail a check.", "The field's first k-mesh was too coarse, so HSE06's response is from a finer one.", "Where the gap without exact exchange is narrow or closed, as it is here, HSE06's electronic permittivity can be far off.", "The remaining notes are on the crystal's structure and ground state.", "At its size, the gap in r²SCAN+rVV10 is typically 20 to 40% too narrow, by our tests, and can be under half the real one."]}, "run_times": {"this_property": ["HSE06 single point (10 atoms, 45 k-points): 27 s on 16 vCPUs (AMD EPYC).", "HSE06 DFPT permittivity and Born charges with their ground state (10 atoms, 45 k-points): 11 min on 32 vCPUs (AMD EPYC).", "r²SCAN DFPT permittivity and Born charges with their ground state (10 atoms, 45 k-points): 57 s on 16 vCPUs (AMD EPYC).", "r²SCAN DFPT permittivity and Born charges with their ground state (10 atoms, 80 k-points, 640-point k-mesh for the density and further k-points of its own for the field's response): 1.7 min on 16 vCPUs (AMD EPYC).", "HSE06 DFPT permittivity and Born charges with their ground state (10 atoms, 144 k-points, further k-points of its own for the field's response): 3.7 min on 32 vCPUs (AMD EPYC).", "Together these used 8.8 vCPU-hours."]}}